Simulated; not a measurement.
{"title": "Si dissolved in Ru₂Al₃", "series": ["Guests in Ru₂Al₃, on the Al site", "Guests in Ru₂Al₃, on the Ru site", "Si in intermetallic compounds, on a host atom's site"], "method": "Plane-wave PAW DFT in our DFT code, in a neutral periodic cell of the ideal crystal, of fixed size, at 0 K, with no zero-point energy or spin–orbit coupling. The learned potential PET-MAD-S 1.6 proposed starting structures, and gives none of the values. r²SCAN relaxed them with quicker settings: a 2×2×2 k-mesh, a smearing of 0.2 eV, coarser grids, larger cores for a host's late metals, and plane waves that fade out around 390 eV. r²SCAN's energies are single points at those structures, on a 5×5×5 mesh (interpolated from a coarser one) with that cutoff at 450 eV and a search for lower electronic and magnetic states, and are extrapolated from a smearing of 0.1 eV to none. PBEsol, RPBE and optB86b-vdW gave single points on the coarse mesh, with spin only where r²SCAN has moments and with those structures stretched to each one's own lattice, and take r²SCAN's correction for the mesh.", "definitions": "A solution energy is that of putting one guest atom in the crystal, and is positive where that costs energy. The guest comes from diamond-cubic Si. A removed host atom goes to a reservoir at either of two limits. Each is where the host meets that pure element (hexagonal close-packed Ru; face-centred cubic Al) or, if that comes first, where the other element's vacancies cost nothing. Each method has its own limits, which are named as in r²SCAN. These are outer bounds, which ignore antisites, the host's other compounds and any that the guest would form. A relaxation volume is by how much the defect would swell the crystal at a fixed shape (which the bulk modulus also assumes), from the cell's pressure. The strain energy is roughly what that swelling would take off the solution energy, and hasn't been taken off. A route's highest saddle includes the making of any vacancy, and so is its activation energy in equilibrium, along its easiest direction. Routes and sites that aren't listed aren't compared, and may be lower.", "known_errors": "These solution energies haven't been checked against measurements. In compounds, activation energies were on average 51% off the measured ones, and 9 of 10 were too high. That misses our mark for the values. In tests, a final mesh 1.6 times as dense moved 9 solution energies by 0.03 eV on average (0.9% of their size, and 0.06 eV at most). Cells of twice the size moved 15 solution energies by 0.05 eV on average (1.4% of their size, and 0.19 eV at most). VASP in our DFT code's place moved 9 solution energies by 0.01 eV on average (0.3% of their size, and 0.03 eV at most).", "doubts": ["Some of these results are doubtful; see the notes after them."], "host": {"name": "Ru₂Al₃", "structure": "Os₂Al₃ type", "space_group": "I4/mmm (139)", "r²SCAN lattice constants, Å": [3.077, 3.077, 14.287], "r²SCAN bulk modulus, GPa": 194, "supercell": "125 sites, at least 13.01 Å from their images", "formation energy, eV per atom": {"r²SCAN": -0.77, "PBEsol": -0.67, "RPBE": -0.67, "optB86b-vdW": -0.67}, "r²SCAN mean Bader charges, e": {"Ru": -2.96, "Al": 1.98}, "r²SCAN chemical potentials, in eV from the pure elements'": {"Ru-rich": {"Ru": 0.0, "Al": -1.28}, "Al-rich": {"Ru": -1.91, "Al": 0.0}}}, "sites": {"on the Ru site": {"solution energy, eV": {"against pure Ru": {"r²SCAN": 2.2, "PBEsol": 1.8, "RPBE": 2.03, "optB86b-vdW": 2.03}, "Ru-rich": {"r²SCAN": 2.2, "PBEsol": 1.8, "RPBE": 2.03, "optB86b-vdW": 2.03}, "Al-rich": {"r²SCAN": 0.29, "PBEsol": 0.12, "RPBE": 0.35, "optB86b-vdW": 0.36}}, "agreement": "r²SCAN, PBEsol, RPBE and optB86b-vdW put its value against pure Ru from 1.80 to 2.20 eV, a spread of 18% of r²SCAN's value.", "in r²SCAN": {"guest's nearest atoms' distances, Å": {"Al": [2.64, 2.64, 2.65, 2.65, 2.71, 2.72, 2.72, 2.73, 3.09], "Ru": [2.64, 3.0, 3.01, 3.03, 3.04]}, "guest's moment, μB": 0.0, "relaxation volume, Å³": 2.6, "those distances in the perfect crystal, Å": {"Al": [2.51, 2.51, 2.51, 2.51, 2.65, 2.65, 2.65, 2.65, 2.86], "Ru": [3.02, 3.08, 3.08, 3.08, 3.08]}, "guest's distance from the site, Å": 0.13, "largest move of a host atom, Å": 0.25, "strain energy of the fixed cell, eV": 0.0, "atoms around the guest (x y z from it, Å)": "Al 1.57 1.56 1.44; Ru -0.01 -0.01 -2.64; Al -1.58 1.56 1.44; Al 1.56 -1.59 1.43; Al -1.58 -1.58 1.43; Al 1.64 1.63 -1.42; Al -1.65 1.63 -1.42; Al 1.63 -1.66 -1.42; Al -1.65 -1.65 -1.42; Ru -0.01 3.00 0.14; Ru 3.01 -0.01 0.14; Ru -3.03 -0.01 0.14; Ru -0.01 -3.04 0.14; Al -0.01 -0.01 3.09"}}, "on the Al site": {"solution energy, eV": {"against pure Al": {"r²SCAN": -0.18, "PBEsol": -0.44, "RPBE": -0.21, "optB86b-vdW": -0.2}, "Ru-rich": {"r²SCAN": -1.45, "PBEsol": -1.55, "RPBE": -1.33, "optB86b-vdW": -1.32}, "Al-rich": {"r²SCAN": -0.18, "PBEsol": -0.44, "RPBE": -0.21, "optB86b-vdW": -0.2}}, "agreement": "r²SCAN, PBEsol, RPBE and optB86b-vdW put its value against pure Al from -0.44 to -0.18 eV, a spread of 144% of r²SCAN's value.", "in r²SCAN": {"guest's nearest atoms' distances, Å": {"Ru": [2.44, 2.44, 2.44, 2.44, 2.83], "Al": [2.69, 2.69, 2.69, 2.69, 2.76, 3.12, 3.12, 3.12, 3.12]}, "guest's Bader charge, e": 0.1, "guest's Bader volume, Å³": 13.0, "guest's moment, μB": 0.0, "relaxation volume, Å³": -2.1, "those distances in the perfect crystal, Å": {"Ru": [2.51, 2.51, 2.51, 2.51, 2.86], "Al": [2.7, 2.7, 2.7, 2.7, 2.77, 3.08, 3.08, 3.08, 3.08]}, "guest's distance from the site, Å": 0.01, "largest move of a host atom, Å": 0.08, "strain energy of the fixed cell, eV": 0.0, "atoms around the guest (x y z from it, Å)": "Ru 1.51 -1.51 1.18; Ru -1.51 1.51 1.18; Ru 1.51 1.51 1.18; Ru -1.51 -1.51 1.18; Al -1.54 1.53 -1.59; Al 1.53 1.53 -1.59; Al 1.53 -1.53 -1.59; Al -1.54 -1.53 -1.59; Al 0.00 0.00 2.76; Ru 0.00 0.00 -2.83; Al 0.00 3.12 -0.03; Al 3.12 0.00 -0.03; Al 0.00 -3.12 -0.03; Al -3.12 0.00 -0.03", "each Wyckoff site's energy over the lowest, with the quicker settings, eV": [["2a", 0.34], ["4e", 0.0]]}}}, "compared": {"Ru-rich": {"lowest of these sites": {"r²SCAN": "Al site", "PBEsol": "Al site", "RPBE": "Al site", "optB86b-vdW": "Al site"}, "each route's highest saddle over the guest on its lowest site, eV": {"by Ru vacancies": {"r²SCAN": 8.31, "PBEsol": 7.82, "RPBE": 7.55, "optB86b-vdW": 7.73}, "by Al vacancies": {"r²SCAN": 3.17, "PBEsol": 3.17, "RPBE": 2.83, "optB86b-vdW": 2.92}}, "lowest of these routes": {"r²SCAN": "by Al vacancies", "PBEsol": "by Al vacancies", "RPBE": "by Al vacancies", "optB86b-vdW": "by Al vacancies"}}, "Al-rich": {"lowest of these sites": {"r²SCAN": "Al site", "PBEsol": "Al site", "RPBE": "Al site", "optB86b-vdW": "Al site"}, "each route's highest saddle over the guest on its lowest site, or in a pair with a vacancy where that lies lower, eV": {"by Ru vacancies": {"PBEsol": 3.34, "RPBE": 3.06, "optB86b-vdW": 3.28}, "by Al vacancies": {"PBEsol": 4.29, "RPBE": 3.95, "optB86b-vdW": 4.04}}, "such a pair's depth under the lowest site, with its vacancy paid for and with no clusters, eV": {"on Ru sites": {"r²SCAN": 0.01, "PBEsol": -0.15, "RPBE": -0.09, "optB86b-vdW": -0.17}}, "lowest of these routes": {"r²SCAN": "by Ru vacancies", "PBEsol": "by Ru vacancies", "RPBE": "by Ru vacancies", "optB86b-vdW": "by Ru vacancies"}}}, "notes_on_the_results": {"doubts": ["In r²SCAN the guest and a vacancy on the Ru sites still attract by 0.24 eV when 4.66 Å apart. If that comes from the cell's size, that site's solution, binding and activation energies are off by up to as much.", "The route by Ru vacancies has doubts, which its own record lists."]}, "run_times": ["r²SCAN relaxation of the perfect supercell, in our DFT code (125 atoms): 48 s on 16 vCPUs (AMD EPYC).", "r²SCAN single points at the full cutoff, on the fine mesh with a search for lower electronic states, and on the coarse mesh, in our DFT code, 3 runs (125 atoms): 29 to 30 s each on one H100.", "single points in PBEsol, RPBE, optB86b-vdW, in our DFT code, 3 runs (125 atoms): 10 to 12 s each on one H100.", "relaxations of a reference crystal or molecule in each functional, in our DFT code, 8 runs (1 to 8 atoms): 5 to 53 s each on 8 vCPUs (AMD EPYC).", "a search for single sites' forms with the learned potential PET-MAD-S 1.6, which only proposes structures, 2 runs (125 atoms): 97 to 160 s each on 4 vCPUs (AMD EPYC).", "r²SCAN relaxations of one site, in our DFT code, 2 runs (125 atoms): 49 to 97 s each on 8 vCPUs (AMD EPYC 9755)."]}